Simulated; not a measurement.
{"formula": "C22H20N4O6", "space_group": "P-1", "property": "orbital make-up of the electronic states", "method": {"name": "r²SCAN+rVV10, with Löwdin's projections of the states", "program": "our DFT code", "known_error": "In our tests on 61 crystals, our DFT code and VASP agreed within 0.05 eV on a centre and 1 point on a share nine times in ten, but another choice of orbitals often changes a share by 10 to 60% of itself, and typically moves a centre by 0.1 eV, or by 0.3 for an early metal's d and 0.7 for a metal's p."}, "notes": ["Our DFT code projects the states on free atoms' orbitals, made orthogonal by Löwdin's method, and our own script averages over energy, so counts and shares are approximate.", "A shell's centre is the mean energy of the middle 80% of its filled states, over all its element's atoms, and its marks are the means around their 10% and 90% points. Its count includes its share of the bonds, so a formally empty shell has one too.", "What a shell has below the lowest energy that is counted, as in the 2s bands of N, O and F, is left out, so its count can be short.", "Energies are from the valence-band top, and states are counted down to −12 eV. A shell may have gaps between its marks, so its centre is a mean and needn't be a level. Weight in a distant band can pull a mark far out, and the centre too.", "The shares of the highest filled and the lowest empty state are means over any states that are degenerate with them. Those within 0.3 eV can differ, since a flatter band nearby can outweigh that state.", "The rest of the states lies in shells that aren't named, such as most elements' outer s, or in no orbital, as between the atoms.", "The remaining notes are on the crystal's structure and ground state.", "In a crystal of molecules, the gap in r²SCAN+rVV10 was typically 35 to 45% narrower than by G₀W₀ in our tests."], "structure": {"cell": {"a": 5.176, "b": 7.214, "c": 13.807, "alpha": 91.84, "beta": 81.13, "gamma": 74.37}, "sites": [["C", "2i", 0.0203, 0.4775, 0.0457], ["C", "2i", 0.0575, 0.4359, 0.1283], ["C", "2i", 0.0664, 0.8777, 0.2559], ["C", "2i", 0.0759, 0.8084, 0.3574], ["C", "2i", 0.0899, 0.3855, 0.2245], ["C", "2i", 0.0974, 0.6212, 0.6059], ["C", "2i", 0.1318, 0.5584, 0.6979], ["C", "2i", 0.3401, 0.2745, 0.2453], ["C", "2i", 0.3394, 0.8099, 0.1884], ["C", "2i", 0.3532, 0.2181, 0.3397], ["C", "2i", 0.469, 0.0444, 0.952], ["H", "2i", -0.0072, 0.0354, 0.2623], ["H", "2i", 0.0874, 0.172, 0.7751], ["H", "2i", 0.1475, 0.1796, 0.515], ["H", "2i", 0.1556, 0.9153, 0.0648], ["H", "2i", 0.2639, 0.5839, 0.5441], ["H", "2i", 0.3288, 0.4686, 0.7078], ["H", "2i", 0.4019, 0.6523, 0.1761], ["H", "2i", 0.4963, 0.8508, 0.2214], ["H", "2i", 0.4605, 0.8729, 0.6413], ["H", "2i", 0.5184, 0.2291, 0.1884], ["O", "2i", 0.1567, 0.1201, 0.5825], ["O", "2i", 0.2517, 0.0534, 0.9235], ["O", "2i", 0.2765, 0.6969, 0.3801], ["N", "2i", 0.1385, 0.2667, 0.4124], ["N", "2i", 0.3274, 0.8956, 0.0952]], "relaxed_in": "r²SCAN+rVV10", "starting_structure": "a measured one from the Crystallography Open Database"}, "values": {"filled_shells": {"C 2p": {"electrons_per_atom": 2.7, "centre_eV": -4.83, "lower_mark_eV": -9.5, "upper_mark_eV": -0.9}, "H 1s": {"electrons_per_atom": 0.6, "centre_eV": -5.6, "lower_mark_eV": -9.8, "upper_mark_eV": -2.5}, "O 2p": {"electrons_per_atom": 4.7, "centre_eV": -3.05, "lower_mark_eV": -7.1, "upper_mark_eV": -0.3}, "N 2p": {"electrons_per_atom": 3.6, "centre_eV": -4.54, "lower_mark_eV": -9.9, "upper_mark_eV": -0.6}}, "shares_within_0.3_eV_of_the_valence_band_top_percent": {"O 2p": 55, "C 2p": 33, "N 2p": 8, "H 1s": 1, "the rest": 3}, "shares_within_0.3_eV_of_the_conduction_band_bottom_percent": {"C 2p": 79, "N 2p": 18, "the rest": 2}, "shares_of_the_highest_filled_state_percent": {"O 2p": 68, "C 2p": 21, "N 2p": 7, "H 1s": 1, "the rest": 4}, "shares_of_the_lowest_empty_state_percent": {"C 2p": 78, "N 2p": 19, "the rest": 2}}, "ground_state": {"method": "r²SCAN+rVV10", "program": "our DFT code", "energy_above_hull_meV_per_atom": 252, "magnetic_order": "none"}, "notes_on_the_results": {"notes": ["The remaining notes are on the crystal's structure and ground state.", "Its volume ends 9% smaller and its cell's b ends 7% shorter than in the measured structure from which it began. The calculation leaves out thermal and zero-point expansion."]}, "run_times": {"this_property": ["Our DFT code, r²SCAN+rVV10 single point with density of states (52 atoms, 60 k-points, 352-point k-mesh for the density of states): 2.6 min on 16 vCPUs (Intel Xeon)."]}}